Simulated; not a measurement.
{"formula": "K2EuO3", "space_group": "C2/c", "property": "orbital make-up of the electronic states", "method": {"name": "r²SCAN, with Löwdin's projections of the states", "program": "our DFT code", "known_error": "In our tests on 61 crystals, our DFT code and VASP agreed within 0.05 eV on a centre and 1 point on a share nine times in ten, but another choice of orbitals often changes a share by 10 to 60% of itself, and typically moves a centre by 0.1 eV, or by 0.3 for an early metal's d and 0.7 for a metal's p."}, "notes": ["Our DFT code projects the states on free atoms' orbitals, made orthogonal by Löwdin's method, and our own script averages over energy, so counts and shares are approximate.", "A shell's centre is the mean energy of the middle 80% of its filled states, over all its element's atoms, and its marks are the means around their 10% and 90% points. Its count includes its share of the bonds, so a formally empty shell has one too.", "What a shell has below the lowest energy that is counted, as in the 2s bands of N, O and F, is left out, so its count can be short.", "Energies are from the valence-band top, and states are counted down to −12 eV, or −17 for K 3p. A shell may have gaps between its marks, so its centre is a mean and needn't be a level. Weight in a distant band can pull a mark far out, and the centre too.", "The shares of the highest filled and the lowest empty state are means over any states that are degenerate with them. Those within 0.3 eV can differ, since a flatter band nearby can outweigh that state.", "The rest of the states lies in shells that aren't named, such as most elements' outer s, or in no orbital, as between the atoms. Most metals' empty p shells aren't projected on, so their neighbours' counts and shares take in part of that weight.", "The d shell of Eu is wide enough to take in part of the neighbours' states, so its weight in the filled states can be too high.", "These states are calculated without spin–orbit coupling, which would split Eu 4f.", "The remaining notes are on the crystal's structure and ground state.", "r²SCAN puts Eu's filled 4f levels too high, which narrows the gap of a compound of divalent Eu or closes it, and its volume can be 5% too small. It also binds trivalent Eu too weakly, by about 0.6 eV for each Eu atom beyond its usual error, in our test against measurement.", "Beside the open 4f shell of trivalent Ce, Eu or Yb, the gap in r²SCAN usually opens at the 4f levels, and was 4 to 8 times too narrow in our tests on five oxides.", "r²SCAN can choose the wrong magnetic order, or give one to a crystal that really has none."], "caution": "The crystal's structure or ground state is in some doubt; see the notes after the results.", "structure": {"cell": {"a": 6.217, "b": 10.786, "c": 12.503, "beta": 99.67}, "sites": [["K", "4c", 0.25, 0.25, 0], ["K", "4e", 0, 0.5862, 0.25], ["K", "8f", 0.2329, 0.4226, 0.5], ["Eu", "4e", 0, 0.2535, 0.25], ["Eu", "4e", 0, 0.9202, 0.25], ["O", "8f", 0.0832, 0.0824, 0.1521], ["O", "8f", 0.1588, 0.2225, 0.6519], ["O", "8f", 0.1526, 0.3936, 0.1515]], "relaxed_in": "r²SCAN", "starting_structure": "a guess, made by putting other elements into another crystal's structure, and relaxing or resizing it with learned potentials"}, "values": {"filled_shells": {"K 3p": {"electrons_per_atom": 6.0, "centre_eV": -12.48, "lower_mark_eV": -12.9, "upper_mark_eV": -11.8}, "Eu 5d": {"electrons_per_atom": 1.3, "centre_eV": -2.08, "lower_mark_eV": -2.7, "upper_mark_eV": -1.2}, "Eu 4f": {"electrons_per_atom": 6.1, "centre_eV": -1.26, "lower_mark_eV": -1.9, "upper_mark_eV": -0.6}, "O 2p": {"electrons_per_atom": 4.9, "centre_eV": -1.56, "lower_mark_eV": -2.5, "upper_mark_eV": -0.7}}, "shares_within_0.3_eV_of_the_valence_band_top_percent": {"O 2p": 58, "Eu 4f": 36, "Eu 5d": 2, "the rest": 4}, "shares_within_0.3_eV_of_the_conduction_band_bottom_percent": {"Eu 4f": 51, "O 2p": 43, "Eu 5d": 1, "the rest": 5}, "shares_of_the_highest_filled_state_percent": {"O 2p": 65, "Eu 4f": 29, "Eu 5d": 1, "the rest": 4}, "shares_of_the_lowest_empty_state_percent": {"Eu 4f": 58, "O 2p": 36, "Eu 5d": 2, "the rest": 4}, "other_spins_edge_below_the_valence_band_top_eV": 0.81, "other_spins_edge_above_the_conduction_band_bottom_eV": 4.28, "top_and_bottom_have_opposite_spins": false}, "ground_state": {"method": "r²SCAN", "program": "our DFT code", "energy_above_hull_meV_per_atom": 49, "magnetic_order": "ferromagnetic", "kind_of_order_is_decided_in_this_method": false}, "notes_on_the_results": {"notes": ["The highest energy at which K 3p holds most of the states is −11.71 eV, and the next band begins 8.75 eV above that.", "The remaining notes are on the crystal's structure and ground state.", "Its Eu has a moment of about 6 μB, which marks it as trivalent, or nearly so. The real trivalent ion has no moment in its ground state, since its orbital moment, which is left out here, cancels its spin. r²SCAN also puts its one empty majority-spin 4f level at or just above the Fermi level, which closes any real gap or makes it far too narrow.", "The magnetic order is undecided, since the lowest states are too close to rank with confidence."]}, "run_times": {"this_property": ["Our DFT code, r²SCAN single point with density of states (24 atoms, 108 k-points, 605-point k-mesh for the density of states, spin-polarised): 2.0 min on 16 vCPUs (AMD EPYC)."]}}